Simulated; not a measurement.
{"formula": "BaCaVF6", "space_group": "P-31c", "property": "magnetic ground state among collinear orders", "method": {"name": "r²SCAN+U (U = 1 eV on V)", "program": "dft", "known_error": "On oxides and halides with a U in our tests, it told rightly whether a magnet has a net moment or is an antiferromagnet in 158 of 184, missed measured ordered moments by 0.3 μB on average, and gave an order to 10 of 11 that really have none. Its competing phases and elements may have used one too. Put on one zero, their energies agreed within 0.13 meV per atom in nine of ten, but about one magnetic run in fifty ended in another state."}, "notes": ["The moments are spins alone, and a site's is that within a sphere whose radius is about 0.4 of its atom's shortest bond.", "In our tests on five chlorides and bromides, the gap in r²SCAN with a U was up to 1.5 eV too narrow. We have tested no fluoride, whose gap may be several eV too narrow."], "caution": "Some of these results are doubtful; see the notes after them.", "structure": {"cell": {"a": 5.714, "c": 11.057}, "sites": [["Ba", "2b", 0, 0, 0], ["Ca", "2c", "1/3", "2/3", 0.25], ["V", "2d", "2/3", "1/3", 0.25], ["F", "12i", 0.0205, 0.3722, 0.6445]], "relaxed_in": "r²SCAN+U (U = 1 eV on V)", "starting_structure": "a calculated one from the Alexandria database"}, "values": {"magnetic_order": "ferromagnetic", "kind_of_order_is_decided_in_this_method": false, "net_moment_μB_per_formula_unit": 3.0, "magnetisation_T": 0.22, "site_moments_μB": {"V": 2.28}}, "ground_state": {"method": "r²SCAN+U", "program": "dft", "energy_above_hull_meV_per_atom": 70}, "notes_on_the_results": {"notes": ["The lowest orders that were compared lie within 1 meV per magnetic atom of each other, so in this method the crystal would order only below about 10 K, if at all, unless other pairs of spins couple more strongly.", "The magnetic order is undecided, since the lowest states are too close to rank with confidence. One of them has opposed spins and no net moment, and the values are for another.", "This is the lowest state found from seven collinear starts. The gap depends on the order: in r²SCAN+U and on the same k-points, another state, with opposed spins and no net moment, has a gap that is 0.10 eV wider."]}}